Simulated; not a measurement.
{"formula": "HgZnO2", "space_group": "I-42d", "property": "band gap", "method": {"name": "HSE06, without phonons or spin–orbit coupling, but for the values that name the coupling", "program": "dft", "known_error": "In our tests on 31 oxides and halides of Zn, Cd, Ga, In, Ge, Sn or Sb, HSE06's gap was nearly always narrower than the measured one, by 0.55 eV on average."}, "notes": ["The change that spin–orbit coupling makes to the gap is from HSE06 made self-consistent with it."], "caution": "Some of these results are doubtful; see the notes after them.", "structure": {"cell": {"a": 4.999, "c": 9.194}, "sites": [["Hg", "4a", 0, 0, 0], ["Zn", "4b", 0, 0, 0.5], ["O", "8d", 0.3032, 0.25, 0.125]], "relaxed_in": "r²SCAN", "starting_structure": "a calculated one from the Alexandria database"}, "values": {"band_gap_eV": 0.28, "gap_type": "direct", "valence_top_at": "Γ", "conduction_bottom_at": "Γ", "least_direct_gap_eV": 0.28, "band_gap_with_spin_orbit_eV": 0.24, "least_direct_gap_with_spin_orbit_eV": 0.24}, "ground_state": {"method": "r²SCAN", "program": "dft", "energy_above_hull_meV_per_atom": 97, "band_gap_eV": 0.0, "band_gap_with_spin_orbit_eV": 0.0, "magnetic_order": "none"}, "notes_on_the_results": {"notes": ["In so narrow a gap the coupling may have inverted the bands, which this calculation doesn't check.", "The remaining notes are on the crystal's structure and ground state.", "Another structure of this formula, one built by analogy with a form of HgCdO₂, in space group R-3m, lies 39 meV per atom below the crystal.", "The ground state's bands, in r²SCAN, touch or overlap only slightly, and that functional can close a real gap."]}, "run_times": {"this_property": ["HSE06 single point with band energies, 3 runs (8 atoms, 147 k-points): from 30 s (bands at 1 k-point) to 37 s (bands at 3 k-points) on 16 vCPUs (AMD EPYC), summing to 98 s.", "HSE06+SOC single point with band energies, 2 runs (8 atoms, 147 k-points): 3.1 min (bands at 2 k-points) and 3.6 min (bands at 3 k-points) on 16 vCPUs (AMD EPYC).", "Together these used 2.2 vCPU-hours."]}}